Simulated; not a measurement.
{"formula": "C5H3N3O2", "space_group": "P2_1/c", "property": "spin–orbit splittings at the band edges", "method": {"name": "r²SCAN with spin–orbit coupling", "program": "dft", "known_error": "In our tests on 11 semiconductors with no atom heavier than tellurium, r²SCAN's split-off energies were typically 5% under the measured ones (in Carrier and Wei, arXiv:cond-mat/0403409), while its gaps are usually too narrow, and its spin splittings have had only one test against measurement (Sakano et al., arXiv:1205.3005)."}, "notes": ["The bands, and so the gap, were made self-consistent with spin–orbit coupling, with no atom moved.", "The crystal has an inversion, which with time reversal keeps every level twofold, so no band's spins are split.", "Coordinates of k are in the reciprocal axes of the conventional cell.", "The remaining notes are on the crystal's structure and ground state.", "In a crystal of molecules, the gap in r²SCAN+rVV10 was typically 35 to 45% narrower than by G₀W₀ in our tests."], "structure": {"cell": {"a": 8.902, "b": 6.569, "c": 11.853, "beta": 131.56}, "sites": [["C", "4e", 0.1406, 0.0404, 0.2449], ["C", "4e", 0.2104, 0.5328, 0.6749], ["C", "4e", 0.2101, 0.7358, 0.6485], ["C", "4e", 0.2791, 0.1136, 0.126], ["C", "4e", 0.3557, 0.6744, 0.5395], ["H", "4e", 0.1554, 0.6497, 0.1793], ["H", "4e", 0.2774, 0.5446, 0.0663], ["H", "4e", 0.4082, 0.1239, 0.031], ["O", "4e", 0.2803, 0.2011, 0.6413], ["O", "4e", 0.4275, 0.741, 0.488], ["N", "4e", 0.081, 0.1059, 0.2994], ["N", "4e", 0.2757, 0.6984, 0.0806], ["N", "4e", 0.3473, 0.0288, 0.0608]], "relaxed_in": "r²SCAN+rVV10", "starting_structure": "a measured one from the Crystallography Open Database"}, "values": {"r²SCAN_gap_without_the_coupling_eV": 3.29, "r²SCAN_gap_with_the_coupling_eV": 3.29, "valence_top_at": "zone-boundary point k = (0.5, 0, 0)", "conduction_bottom_at": "zone-boundary point k = (0.5, 0, 0)", "valence_spin_splitting_meV": 0, "valence_spin_splitting_coefficient_α_eV_Å": 0, "conduction_spin_splitting_meV": 0, "conduction_spin_splitting_coefficient_α_eV_Å": 0}, "ground_state": {"method": "r²SCAN+rVV10", "program": "dft", "energy_above_hull_meV_per_atom": 173, "magnetic_order": "none"}, "notes_on_the_results": {"notes": ["Without the coupling, neither edge is a threefold level that lies clear of the other bands, so no split-off energy is given."]}, "run_times": {"this_property": ["r²SCAN single point (52 atoms, 16 k-points): 18 s on 4 vCPUs (AMD EPYC).", "r²SCAN single point (52 atoms, 90 k-points): 17 s on 16 vCPUs (AMD EPYC).", "r²SCAN single point with band energies, 2 runs (52 atoms, 16 k-points): 13 s (bands at 22 k-points) and 24 s (bands at 73 k-points) on 16 vCPUs (AMD EPYC).", "r²SCAN+SOC single point with band energies (52 atoms, 16 k-points, with a search for the band edges over many further k-points): 20 s on 16 vCPUs (AMD EPYC).", "Together these used 21 vCPU-minutes."]}}